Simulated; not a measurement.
{"formula": "LaAgIn2", "space_group": "Cmcm", "property": "Bader charges", "method": {"name": "r²SCAN, with Bader's analysis of the density", "program": "our DFT code", "known_error": "In our tests on over 100 crystals, our DFT code's and VASP's mean charges of an element differed by 0.01 e in the median, and by about 0.3 e at most, in perchlorates, where our DFT code's match a calculation with all the electrons."}, "notes": ["Sites are numbered by element in the order of the structure's list, and are given only where an element's atoms differ by 0.05 e or more.", "A Bader charge is not an oxidation state: in a salt it's usually smaller, and in an alloy it also counts how the atoms share the space.", "Our own script averages the atoms' charges, and gives any maximum of the density on a bond between two like atoms of a non-metal or metalloid to those atoms.", "Electrons between the atoms, as in an electride, count as an atom's unless the density has a maximum there."], "caution": "The crystal's structure or ground state is in some doubt; see the notes after the results.", "structure": {"cell": {"a": 4.298, "b": 20.859, "c": 4.673}, "sites": [["La", "4c", 0, 0.107, 0.25], ["Ag", "4c", 0, 0.334, 0.25], ["In", "4c", 0, 0.4639, 0.25], ["In", "4c", 0, 0.7458, 0.25]], "relaxed_in": "r²SCAN", "starting_structure": "a calculated one from the Alexandria database"}, "values": {"mean_charges_e": {"La": 1.51, "Ag": -0.82, "In": -0.34}, "charges_of_unlike_sites_e": {"In1": -0.63, "In2": -0.06}, "mean_basin_volumes_Å3": {"La": 25.4, "Ag": 24.5, "In": 27.5}}, "ground_state": {"method": "r²SCAN", "program": "our DFT code", "energy_above_hull_meV_per_atom": 16, "magnetic_order": "none"}, "notes_on_the_results": {"notes": ["The remaining notes are on the crystal's structure and ground state.", "Another structure of this formula, one from Alexandria in space group Cmcm too but with its atoms arranged differently, lies 10 meV per atom below the crystal."]}, "run_times": {"this_property": ["Our DFT code, r²SCAN single point with Bader charges (8 atoms, 432 k-points): 52 s on 4 vCPUs (Intel Xeon)."]}}